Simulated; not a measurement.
{"material": "amorphous SiO₂/largely crystalline HfO₂ with an oxide layer of 75% Mo and 25% Ti", "family": "dipole layers between amorphous silica and largely crystalline hafnia", "design": {"dopant": "Mo", "codopant": "Ti", "share": 25}, "added_cations_1e14_per_cm2": {"Mo": 5.44, "Ti": 1.81}, "method": "Learned potentials made this structure. NEP89 quenched the two films, and PET-MAD relaxed them, and then, with every mass set to 25 u, melted the middle of the stack at 5000 K, held it at 3200 K for 4.5 ps, cooled it to 1400 K in 9 ps and then to 100 K, and relaxed it. r²SCAN at 500 eV (PAW, Γ point, dipole correction) then relaxed it for up to 12 steps, towards 0.12 eV/Å. Atoms tagged 0 stayed where the potentials put them, and those tagged 2 moved as one body. The undoped stacks' and crystalline oxides' values were calculated beforehand in the DFT code, with the same PAW files. A threshold shift is the vacuum step of a blank, which is the same stack with a layer of HfO₂, less this stack's.", "check_against_measurements": "This method missed its check: for six elements, differences between mean shifts were 0.32 V off, where 0.25 was allowed and predicting no change gives 0.44. That supports a large change's direction, and not its size. The other quantities are unchecked. No measured shift was compared for Mo. Measured with Ti alone, in other stacks: about +0.25 V for 1 nm of its oxide (Maeng et al., Applied Physics Letters 96, 082905, 2010).", "limits": "There is no silicon channel, gate metal or fixed charge, and the layer was put at the interface by hand. The potentials have no explicit long-range electrostatics. PET-MAD's energies favour large dipoles more than r²SCAN's do, so it probably exaggerates differences between layers. The slab's free faces can set its gap. The melt's height is fixed by an assumed volume for each oxide, which the added thickness mostly repeats.", "note": "This is one small glass. Its step scatters from glass to glass by 0.6 to 1.2 V, depending on the layer, so only the mean of many is a prediction. A state's shares are as the DFT code divides it among the atoms, and another division would give other shares.", "zero_of_the_shifts": "The blank only adds HfO₂ to HfO₂, which should shift nothing, yet its vacuum step lies 0.26 ± 0.05 V from that of the stack with no layer, for an unknown cause. So the zero of these shifts is unsure by about that much, and those from the blank were mostly more negative than the measured ones.", "threshold_shift_of_all_cells_V": {"mean": -0.298, "standard_error": 0.073, "cells": 119, "mean_from_the_stack_with_no_layer": -0.015}, "r2SCAN": {"vacuum_step_hafnia_less_silica_eV": -1.651, "slab_gap_eV": 2.527, "highest_filled_state_shares": {"Si": 0.0, "O": 0.95, "Hf": 0.04, "Mo": 0.01, "Ti": 0.0}, "lowest_empty_state_shares": {"Si": 0.0, "O": 0.36, "Hf": 0.03, "Mo": 0.52, "Ti": 0.09}, "threshold_shift_V": 0.035, "largest_force_left_eV_per_angstrom": 0.072, "dopants": {"Mo": {"effective_coordination_number": 4.03, "oxygen_bond_angstrom": 1.789, "share_of_its_oxygens_on_Si": 0.12, "share_of_its_oxygens_on_Hf": 0.44}, "Ti": {"effective_coordination_number": 4.18, "oxygen_bond_angstrom": 1.835, "share_of_its_oxygens_on_Si": 0.44, "share_of_its_oxygens_on_Hf": 0.11}}, "Si_O_Si_bridges": 44, "oxygens_on_one_Si": 8, "O_O_bonds": 0}, "structure_from_the_learned_potentials": {"cell_angstrom": [10.5, 10.5, 30.0], "elements": "Si O Si O O O O O O Si O O O O Si Si O Si O Si O O O O Si O Si Si O O Si O O Si Si Si O O O Si O Si O O O Si Si Si Si O O O O O O O O O O O Si Si O O Si O O Si O O O O Hf O O O O O O O O O O O Hf Hf Hf O Hf O O O O O Hf Hf O O Hf O Hf O O O Hf O O O O Hf Hf O O Hf O O O O Hf Hf O O Hf Hf O O Hf O O Hf O O O Hf Hf O O O Hf O Hf O Hf O O O O O O O O O Mo O O O O O O O Mo O O Mo O Mo Mo Ti O O O Mo Ti O", "tags": "111010101100101011100001100001100000100110101101111001101110001000011100111121222112111212221112212122221211222122212111211211122111122112212222111111111111111111111111111111", "positions_angstrom": [[4.795, 9.311, 11.042], [10.425, 1.105, 10.17], [1.931, 8.712, 12.267], [9.895, 1.526, 6.0], [4.451, 0.738, 17.89], [2.95, 8.216, 5.278], [3.502, 8.798, 11.863], [3.954, 6.67, 8.703], [8.929, 3.887, 12.093], [10.253, 0.396, 11.634], [7.539, 0.433, 5.232], [5.524, 9.154, 5.203], [1.408, 7.294, 11.665], [8.316, 4.594, 7.644], [7.232, 0.038, 11.322], [4.426, 3.384, 8.526], [1.795, 8.865, 13.877], [7.012, 5.215, 8.466], [2.098, 2.583, 10.146], [0.412, 2.685, 6.543], [1.203, 8.597, 7.19], [1.874, 0.763, 8.168], [1.94, 2.366, 6.127], [6.439, 6.752, 8.087], [8.447, 5.222, 11.307], [10.326, 4.081, 5.978], [7.068, 9.426, 5.674], [8.041, 10.284, 8.273], [0.317, 2.795, 8.172], [5.322, 8.381, 9.855], [2.541, 3.16, 11.605], [9.375, 7.399, 7.224], [2.1, 6.208, 6.773], [9.219, 7.242, 5.606], [4.06, 9.236, 5.933], [2.875, 1.327, 6.978], [10.407, 1.344, 12.914], [3.12, 4.274, 8.198], [8.546, 5.795, 5.281], [6.741, 6.44, 13.636], [4.415, 0.275, 10.443], [1.636, 7.568, 6.0], [6.152, 9.484, 11.946], [5.764, 4.244, 8.173], [7.479, 5.077, 10.011], [4.878, 1.701, 11.069], [8.265, 1.59, 6.109], [5.111, 7.726, 8.411], [0.565, 6.804, 10.362], [4.792, 2.909, 10.016], [7.458, 10.221, 9.742], [0.289, 7.352, 5.073], [3.415, 0.221, 5.934], [9.803, 5.968, 10.85], [0.959, 9.827, 11.634], [9.588, 9.929, 7.937], [7.59, 6.174, 12.303], [3.725, 2.144, 12.151], [8.732, 10.344, 11.876], [7.849, 1.303, 7.688], [10.303, 8.498, 7.987], [2.657, 5.803, 8.247], [1.495, 5.942, 9.363], [7.112, 9.356, 7.305], [8.732, 4.411, 6.1], [4.313, 8.902, 7.484], [8.168, 8.371, 5.072], [1.049, 1.776, 9.198], [0.958, 7.276, 15.985], [0.02, 8.09, 9.529], [4.19, 2.051, 7.624], [7.878, 3.098, 5.607], [4.008, 9.749, 19.258], [3.308, 1.91, 15.655], [0.795, 5.823, 21.247], [7.87, 8.401, 20.696], [0.794, 4.179, 24.927], [7.987, 4.274, 17.64], [4.295, 4.18, 24.927], [0.794, 9.429, 24.928], [9.546, 1.77, 22.918], [4.358, 0.528, 20.971], [2.587, 5.921, 19.325], [7.795, 9.428, 24.927], [7.716, 9.989, 19.292], [4.142, 4.513, 19.728], [5.992, 7.368, 20.769], [4.296, 9.428, 24.927], [2.422, 7.276, 20.818], [6.046, 9.746, 23.108], [6.043, 1.772, 22.918], [9.546, 9.745, 23.107], [6.743, 1.161, 19.124], [6.08, 3.845, 19.61], [0.815, 4.808, 19.375], [2.544, 8.278, 24.498], [4.292, 6.988, 24.865], [6.773, 7.667, 16.654], [9.546, 3.028, 24.5], [9.903, 3.335, 19.656], [4.296, 5.613, 23.397], [7.797, 4.179, 24.928], [7.798, 6.987, 24.868], [4.296, 1.738, 24.874], [9.55, 7.29, 20.786], [2.545, 4.497, 23.109], [2.172, 0.402, 19.363], [4.36, 5.866, 21.294], [9.546, 4.492, 23.105], [6.046, 3.028, 24.501], [9.546, 8.277, 24.499], [7.844, 0.512, 21.265], [0.795, 6.986, 24.872], [4.297, 0.366, 23.402], [2.539, 7.024, 22.914], [2.181, 3.416, 19.857], [0.796, 1.738, 24.873], [0.998, 4.811, 17.335], [8.051, 4.456, 19.607], [7.634, 3.851, 15.79], [2.547, 1.776, 22.919], [6.45, 1.481, 11.517], [9.485, 1.738, 20.841], [2.545, 3.03, 24.502], [0.8, 1.07, 21.403], [0.721, 8.459, 20.946], [2.636, 1.749, 20.829], [6.046, 4.496, 23.109], [6.046, 7.021, 22.916], [6.141, 2.111, 20.775], [2.261, 8.518, 19.03], [9.814, 0.3, 19.364], [7.905, 3.07, 21.132], [7.796, 0.363, 23.4], [0.795, 5.615, 23.398], [7.648, 5.911, 21.139], [9.935, 8.372, 18.813], [7.795, 1.737, 24.87], [0.797, 0.365, 23.401], [5.47, 6.313, 19.004], [7.798, 5.612, 23.398], [9.548, 7.021, 22.916], [6.045, 8.278, 24.497], [2.546, 9.749, 23.11], [1.242, 3.485, 12.438], [8.932, 2.88, 14.725], [5.953, 8.936, 19.242], [9.55, 5.904, 19.334], [8.065, 9.696, 17.274], [4.289, 3.024, 21.086], [4.262, 4.042, 14.226], [9.538, 9.153, 14.985], [4.477, 2.195, 16.834], [6.832, 5.244, 14.686], [6.947, 10.414, 14.958], [3.311, 4.676, 11.705], [9.473, 5.528, 15.529], [0.929, 9.893, 17.05], [7.239, 7.856, 14.231], [5.102, 6.534, 13.253], [0.676, 5.338, 15.676], [4.116, 8.57, 17.389], [3.971, 3.599, 17.818], [0.727, 9.574, 18.805], [0.767, 3.822, 14.808], [7.775, 9.102, 15.572], [3.678, 5.352, 13.388], [10.095, 3.072, 13.299], [4.509, 6.067, 16.322], [6.087, 2.566, 16.077], [4.138, 8.365, 20.843], [5.215, 7.198, 17.363], [0.796, 8.891, 15.392], [2.231, 5.889, 14.261]]}, "structure_after_r2SCAN": {"cell_angstrom": [10.5, 10.5, 30.0], "elements": "Si O Si O O O O O O Si O O O O Si Si O Si O Si O O O O Si O Si Si O O Si O O Si Si Si O O O Si O Si O O O Si Si Si Si O O O O O O O O O O O Si Si O O Si O O Si O O O O Hf O O O O O O O O O O O Hf Hf Hf O Hf O O O O O Hf Hf O O Hf O Hf O O O Hf O O O O Hf Hf O O Hf O O O O Hf Hf O O Hf Hf O O Hf O O Hf O O O Hf Hf O O O Hf O Hf O Hf O O O O O O O O O Mo O O O O O O O Mo O O Mo O Mo Mo Ti O O O Mo Ti O", "tags": "111010101100101011100001100001100000100110101101111001101110001000011100111121222112111212221112212122221211222122212111211211122111122112212222111111111111111111111111111111", "positions_angstrom": [[4.826, 9.318, 11.019], [10.454, 1.11, 10.174], [1.965, 8.708, 12.249], [9.895, 1.526, 6.0], [4.652, 0.964, 18.037], [2.95, 8.216, 5.278], [3.522, 8.771, 11.797], [3.954, 6.67, 8.703], [8.968, 3.856, 12.048], [10.29, 0.413, 11.639], [7.539, 0.433, 5.232], [5.524, 9.154, 5.203], [1.406, 7.29, 11.676], [8.316, 4.594, 7.644], [7.256, 0.065, 11.33], [4.426, 3.384, 8.526], [1.924, 8.87, 13.86], [7.013, 5.213, 8.465], [2.117, 2.602, 10.135], [0.412, 2.685, 6.543], [1.203, 8.597, 7.19], [1.874, 0.763, 8.168], [1.94, 2.366, 6.127], [6.44, 6.747, 8.075], [8.477, 5.203, 11.287], [10.326, 4.081, 5.978], [7.068, 9.426, 5.674], [8.041, 10.284, 8.273], [0.317, 2.795, 8.172], [5.356, 8.394, 9.831], [2.583, 3.204, 11.578], [9.375, 7.399, 7.224], [2.1, 6.208, 6.773], [9.219, 7.242, 5.606], [4.06, 9.236, 5.933], [2.875, 1.327, 6.978], [10.52, 1.379, 12.899], [3.12, 4.274, 8.198], [8.546, 5.795, 5.281], [6.843, 6.494, 13.646], [4.432, 0.288, 10.445], [1.636, 7.568, 6.0], [6.174, 9.498, 11.933], [5.764, 4.244, 8.173], [7.48, 5.078, 10.012], [4.888, 1.711, 11.077], [8.265, 1.59, 6.109], [5.114, 7.721, 8.402], [0.577, 6.806, 10.36], [4.793, 2.914, 10.018], [7.489, 10.233, 9.755], [0.289, 7.352, 5.073], [3.415, 0.221, 5.934], [9.823, 5.954, 10.829], [0.97, 9.816, 11.644], [9.588, 9.929, 7.937], [7.669, 6.154, 12.32], [3.73, 2.16, 12.15], [8.754, 10.415, 11.903], [7.849, 1.303, 7.688], [10.303, 8.498, 7.987], [2.657, 5.803, 8.247], [1.513, 5.944, 9.374], [7.112, 9.356, 7.305], [8.732, 4.411, 6.1], [4.313, 8.902, 7.484], [8.168, 8.371, 5.072], [1.063, 1.787, 9.196], [1.087, 7.302, 15.988], [0.029, 8.09, 9.527], [4.19, 2.051, 7.624], [7.878, 3.098, 5.607], [4.216, 9.82, 19.244], [3.501, 1.944, 15.69], [1.022, 5.877, 21.21], [8.107, 8.451, 20.632], [1.014, 4.245, 24.891], [8.199, 4.309, 17.629], [4.516, 4.245, 24.891], [1.016, 9.494, 24.892], [9.768, 1.836, 22.882], [4.582, 0.597, 20.964], [2.794, 5.98, 19.288], [8.016, 9.493, 24.891], [7.933, 10.052, 19.238], [4.36, 4.575, 19.696], [6.216, 7.442, 20.73], [4.517, 9.493, 24.891], [2.641, 7.333, 20.782], [6.267, 9.811, 23.072], [6.264, 1.838, 22.882], [9.767, 9.81, 23.071], [7.038, 1.256, 19.084], [6.297, 3.913, 19.59], [1.039, 4.854, 19.324], [2.765, 8.343, 24.462], [4.513, 7.053, 24.829], [6.932, 7.747, 16.598], [9.767, 3.094, 24.464], [10.134, 3.382, 19.649], [4.516, 5.678, 23.361], [8.018, 4.244, 24.892], [8.018, 7.052, 24.832], [4.518, 1.804, 24.839], [9.783, 7.344, 20.751], [2.766, 4.563, 23.073], [2.377, 0.43, 19.36], [4.581, 5.934, 21.251], [9.767, 4.558, 23.069], [6.266, 3.093, 24.465], [9.767, 8.343, 24.463], [8.053, 0.557, 21.238], [1.016, 7.052, 24.836], [4.518, 0.431, 23.366], [2.76, 7.089, 22.878], [2.416, 3.463, 19.796], [1.017, 1.803, 24.837], [1.174, 4.829, 17.281], [8.281, 4.499, 19.595], [7.801, 3.933, 15.785], [2.768, 1.841, 22.884], [6.457, 1.499, 11.53], [9.699, 1.772, 20.8], [2.766, 3.095, 24.466], [1.017, 1.133, 21.368], [0.949, 8.512, 20.933], [2.855, 1.811, 20.798], [6.268, 4.561, 23.074], [6.267, 7.086, 22.88], [6.356, 2.171, 20.741], [2.496, 8.554, 18.987], [10.024, 0.324, 19.323], [8.122, 3.114, 21.112], [8.018, 0.428, 23.364], [1.016, 5.68, 23.362], [7.862, 5.972, 21.108], [10.207, 8.375, 18.764], [8.016, 1.802, 24.834], [1.018, 0.431, 23.365], [5.663, 6.409, 18.95], [8.018, 5.678, 23.362], [9.77, 7.086, 22.88], [6.266, 8.344, 24.462], [2.767, 9.815, 23.074], [1.292, 3.612, 12.388], [9.041, 2.925, 14.698], [6.167, 9.008, 19.206], [9.776, 5.944, 19.311], [8.284, 9.72, 17.227], [4.504, 3.086, 21.051], [4.4, 4.088, 14.175], [9.71, 9.178, 14.936], [4.666, 2.32, 16.849], [6.937, 5.347, 14.748], [7.131, 10.48, 14.933], [3.412, 4.697, 11.669], [9.638, 5.557, 15.456], [1.157, 9.947, 17.022], [7.371, 7.929, 14.172], [5.208, 6.582, 13.234], [0.84, 5.334, 15.616], [4.346, 8.773, 17.346], [4.181, 3.795, 17.731], [0.958, 9.606, 18.772], [0.899, 3.795, 14.793], [7.949, 9.152, 15.524], [3.796, 5.388, 13.339], [10.17, 3.103, 13.262], [4.606, 6.252, 16.286], [6.27, 2.631, 16.063], [4.359, 8.436, 20.824], [5.371, 7.334, 17.336], [0.958, 8.909, 15.396], [2.346, 5.907, 14.235]]}, "run_times": ["melt and quench of 2 cells with the learned potential PET-MAD, 64 runs (174 atoms): 2,381 to 6,620 s each on 4 vCPUs (AMD EPYC, Intel Xeon).", "r²SCAN relaxation, 127 runs (174 atoms): 99 to 1,526 s each on 16 vCPUs (AMD EPYC, Intel Xeon).", "HSE06 single point, 4 runs (174 atoms): 614 to 946 s each on 16 vCPUs (AMD EPYC, Intel Xeon)."]}